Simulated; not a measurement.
{"formula": "Bi2Fe2Ga2O9", "space_group": "Pbam", "property": "surface energy and band edges", "of": {"face": "(0 0 1)", "termination": "half a plane of Bi2O2, with 2 O at 1.46 Å beneath it as cut"}, "method": {"name": "r²SCAN+U (U = 2.5 eV on Fe) on a slab, with HSE06 for the band edges that are marked so", "program": "dft", "known_error": "Magnets with a gap are untested, and on ten faces of other crystals ionisation energies were on average 0.8 eV too low in r²SCAN and 0.4 eV off in HSE06, and up to 1.7 and 1.1 too low. No slab in those tests had a U."}, "notes": ["The slab was started in the crystal's magnetic order, and no other was tried at the face.", "The band edges are the crystal's own, and leave out the face's states in the gap.", "The moments are sizes, for each element's outermost atoms, however deep those lie. Each is within a sphere whose radius is about 0.4 of its atom's shortest bond, so a change in that bond at the face changes the value by that alone.", "The cut leaves half of one plane on each side, and a face that ends in a whole plane can have very different values.", "With a U, the d or f electrons at a face may have several states, and no other was sought.", "The slab is bare and stoichiometric. A learned potential (PET-OMat) chose its cut and starting positions, from which r²SCAN+U relaxed it, with its middle held. A reconstruction may have been missed.", "The remaining notes are on the crystal's structure and ground state.", "In our tests on oxides, the gap in r²SCAN with a U missed measured ones by 0.5 eV on average, and was about as often too wide as too narrow.", "r²SCAN+U can choose the wrong magnetic order, or give one to a crystal that really has none."], "caution": "Some of these results are doubtful; see the notes after them.", "structure": {"cell": {"a": 8.045, "b": 8.4, "c": 5.966}, "sites": [["Bi", "4g", 0.1801, 0.3235, 0], ["Fe", "4e", 0, 0, 0.2591], ["Ga", "4h", 0.1469, 0.6617, 0.5], ["O", "2d", 0, 0.5, 0.5], ["O", "4g", 0.1522, 0.0654, 0], ["O", "4h", 0.1357, 0.0938, 0.5], ["O", "8i", 0.1281, 0.7891, 0.2441]], "relaxed_in": "r²SCAN+U (U = 2.5 eV on Fe)", "starting_structure": "a calculated one from the Open Quantum Materials Database", "slab": {"atoms": 90, "thickness_A": 17.9, "surface_cell": {"a": 8.04, "b": 8.4, "gamma": 90.0}}}, "values": {"surface_energy_J_per_m2": 0.77, "ionisation_energy_eV": 4.88, "electron_affinity_eV": 2.71, "ionisation_energy_hse06_eV": 5.54, "electron_affinity_hse06_eV": 2.38, "gap_at_face_eV": 1.98, "empty_surface_states_below_conduction_bottom_eV": 0.19, "tensile_surface_stress_averaged_over_directions_N_per_m": 0.3, "outer_atoms_move_out_from_slab_middle_A": {"Bi": -0.22, "O": -0.03}, "moment_within_spheres_of_topmost_atoms_μB": {"Fe": 3.85}, "their_moment_within_spheres_in_the_crystal_μB": {"Fe": 3.98}}, "ground_state": {"method": "r²SCAN+U", "program": "dft", "energy_above_hull_meV_per_atom": 8, "magnetic_order": "antiferromagnetic"}, "notes_on_the_results": {"notes": ["The surface stress isn't converged with thickness: a thinner slab gives 0.5 N/m.", "The cut breaks 5.9 Bi–O (2.14 Å) and 5.9 Fe–O (2.05 Å) bonds per nm², besides 5.9 Bi–O (3.03 Å) contacts, for the two new faces together.", "The values leave out spin–orbit coupling, which takes the crystal's gap from 2.17 to 2.16 eV, and can move both band edges.", "The remaining notes are on the crystal's structure and ground state.", "In rougher runs, whose k-points may differ, another magnetic order lies only 2.8 meV per Fe above the one that is given, and has a gap in r²SCAN+U that is about 0.4 eV wider."]}, "run_times": {"this_property": ["The learned potential PET-OMat, first guess at the structure, which DFT may not use (30 atoms): 12 s on 4 vCPUs (Intel Xeon).", "The learned potential PET-OMat, screening and relaxations of candidate slabs, 4 runs: from 77 s (at most 96 atoms, 1 face) to 6.2 min (at most 96 atoms, 10 faces) on 16 vCPUs, summing to 14 min.", "r²SCAN+U relaxation in a fixed cell, 6 runs (spin-polarised, cell with vacuum): from 56 s (60 atoms, 4 k-points, 6 steps) to 2.3 min (90 atoms, 6 k-points, 7 steps) on 16 vCPUs (AMD EPYC), summing to 9.8 min.", "r²SCAN+U single point, 12 runs (spin-polarised): from 15 s (30 atoms, 36 k-points) to 2.0 min (90 atoms, 12 k-points, cell with vacuum) on 16 vCPUs (AMD EPYC), summing to 9.7 min.", "r²SCAN+U single point with band energies, 3 runs (90 atoms, spin-polarised, cell with vacuum): from 2.7 min (9 k-points, bands at 20 k-points) to 4.9 min (12 k-points, bands at 22 k-points) on 16 vCPUs (AMD EPYC), summing to 11 min.", "r²SCAN+U single point with band energies (30 atoms, 16 k-points, bands at 1 k-point, spin-polarised): 32 s on 4 vCPUs (AMD EPYC).", "HSE06 single point with band energies (30 atoms, 16 k-points, bands at 1 k-point, spin-polarised): 63 s on 16 vCPUs (AMD EPYC).", "HSE06 single point, 3 runs (60 atoms, spin-polarised, cell with vacuum): from 2.9 min (4 k-points) to 5.8 min (6 k-points) on 16 vCPUs (AMD EPYC), summing to 14 min.", "Together these used 16 vCPU-hours.", "These runs were for 3 cuts of its faces together."]}}